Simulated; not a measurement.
{"formula": "SiC", "space_group": "P6_3mc", "property": "point defect", "of": {"defect": "As on Si's site"}, "method": {"name": "HSE06 supercell at one k-point, with the atoms relaxed from where r²SCAN left them after a search in PBEsol, and corrected for its size, with r²SCAN's changes of energy in a larger supercell of 156 atoms", "program": "VASP 6.6.1, with our DFT code for the band gap and the permittivities, and pydefect 0.10.1 for the correction", "known_error": "Twenty donors' levels were 0.13 eV from measured ones on average, but the eight deeper than 0.1 eV were 0.3 off and the worst 1.2; those tests had no larger supercell and no relaxation in the hybrid."}, "notes": ["Charges from +1 to −1 were calculated, in a supercell of 64 atoms whose images lie 9.6 Å apart. There, at one mean-value k-point, away from Γ, VASP relaxed nine defect structures with PBEsol, and then, with r²SCAN, the best at each charge that the defect held. A relaxation stops, often at its first step in the second functional, once it is predicted to gain under 4 meV more in the first or 8 meV in the second, and that gain is counted. One that runs out of steps may have up to 50 meV left. The size correction (after Kumagai and Oba) uses a static permittivity of 9.6 to 10.7 by axis.", "A DX centre isn't ruled out, since the search has missed that deep state of charge −1 in other such donors. Only the nearest neighbours are listed, so longer bonds may be left out.", "The remaining notes are on the crystal's structure and ground state.", "The gap in r²SCAN is typically 20 to 30% too narrow, by our tests."], "caution": "Some of these results are doubtful; see the notes after them.", "structure": {"cell": {"a": 3.075, "c": 5.048}, "sites": [["Si", "2b", "1/3", "2/3", 0], ["C", "2b", "1/3", "2/3", 0.3758]], "relaxed_in": "r²SCAN", "starting_structure": "a measured one from the Crystallography Open Database"}, "values": {"host_band_gap_eV": 3.16, "stable_charges": [1, 0], "further_charges_may_be_stable": true, "transition_levels": [{"charges": "+1/0", "above_valence_band_eV": 3.11, "below_conduction_band_eV": 0.05, "kind": "shallow donor"}]}, "measured": ["Measured on SiC (4H, P63mc): defect level below the conduction band 66.8 meV, or 0.0668 eV (for As, donor, hexagonal site).", "Measured on SiC (4H, P63mc): defect level below the conduction band 127 meV (for As, donor, cubic site).", "Measured on SiC (4H, P63mc): defect level below the conduction band 67 meV (for As, donor, hexagonal site, Hall effect).", "Measured on SiC (4H, P63mc): defect level below the conduction band 66.8 meV (for As, donor, hexagonal site).", "Measured on SiC (4H, P63mc): defect level below the conduction band 0.067 eV (for As, donor, hexagonal site, Hall effect)."], "ground_state": {"method": "r²SCAN", "program": "our DFT code", "energy_above_hull_meV_per_atom": 0, "magnetic_order": "none"}, "notes_on_the_results": {"notes": ["VASP then relaxed the perfect cell and three of the defect's structures in HSE06, on the same lattice. The perfect cell's atoms hardly moved. The valence-band top is the perfect cell's highest level, moved by r²SCAN's step from its k-point to the true top, and the gap of 3.2 eV is HSE06's by our DFT code.", "With r²SCAN, VASP also relaxed the states that are stable or nearly so in a larger supercell, of 156 atoms whose images lie 12.2 Å apart, and corrected them likewise. That changed their energies by −0.03 eV at +1 and +0.12 eV at 0. HSE06 wasn't run in that cell, and its energies at those charges are given the same changes.", "As the Fermi level rises through the gap, the defect's charge goes from +1 to 0. (+1/0) is shallow: no deeper state of its electron was found, and a hydrogen-like model with a calculated band mass of 0.35 free-electron masses binds it by roughly 0.048 eV. No negative state was found to be stable in the gap (though the crossing (+1/−1) lies only 0.27 eV inside the conduction band).", "Counting from the valence-band top, the study from r²SCAN's energies, in the same gap, has (+1/0) shallow, about 0.048 eV from the conduction-band bottom by a hydrogen-like model.", "At a charge of +1, it has 4 C at 1.93 Å, where Si had 4 C at 1.89 Å.", "The defect's own relaxation in HSE06 gained 0.00 eV at +1, 0.00 eV at 0 and 0.00 eV at −1.", "A shallow level's depth isn't the hybrid's own, since the model takes its mass and permittivity from the study in r²SCAN. HSE06 often makes so wide a gap too narrow, by a few tenths of an eV or, in the widest, by over 2 eV, so levels may lie further from one edge or both than is given, and one just inside the true gap may be missed.", "Another form of this crystal is 4 meV per atom lower, so this one may be unstable to a distortion that this supercell can't hold.", "The remaining notes are on the crystal's structure and ground state.", "Another structure of this formula is level with the crystal within the error of its estimate. The estimate rests on a stored DFT result in VASP's r²SCAN, shifted by a fit to the scale of our DFT code's r²SCAN. Only the shift depends on a structure that a learned potential relaxed."]}, "run_times": {"this_property": ["Our DFT code, r²SCAN single point (4 atoms, 320 k-points): 3 s on 4 vCPUs (AMD EPYC).", "Our DFT code, HSE06 single point with band energies (4 atoms, 320 k-points, bands at 1 k-point): 7 s on 16 vCPUs (AMD EPYC).", "Our DFT code, r²SCAN single point with band energies (4 atoms, 600 k-points, bands at 4 k-points): 3 s on 4 vCPUs (AMD EPYC).", "Our DFT code, r²SCAN DFPT Γ-point phonons, permittivity and Born charges with their ground state (4 atoms, 320 k-points, 320-point k-mesh for the density and further k-points of its own for the field's response): 12 s on 4 vCPUs (AMD EPYC).", "pydefect, finite-size charge corrections, 12 runs: 2 s each on 4 vCPUs, summing to 24 s.", "Its runs, timed or not, include those on the perfect crystal, and the semilocal search for the defect's structures."]}}